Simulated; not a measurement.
{"formula": "Na2Sc3Cl8", "space_group": "Cm", "property": "refractive index and optical absorption", "method": {"name": "r²SCAN by independent particles, moved to HSE06's gap, without excitons, local fields, phonons or spin–orbit coupling", "program": "dft", "known_error": "We have no test on magnets, and in our tests on 54 other crystals with direct gaps over 1.2 eV, it missed the refractive index measured below the gap by 3% on average."}, "notes": ["The onsets share the error of HSE06's gap. We have no test on such magnets, and in our tests on 44 magnetic insulators of 3d metals HSE06 missed the measured gap by 0.7 eV on average.", "The remaining notes are on the crystal's structure and ground state.", "r²SCAN can choose the wrong magnetic order, or give one to a crystal that really has none."], "caution": "Some of these results are doubtful; see the notes after them.", "values": {"refractive_index_at_long_wavelengths": 2.05, "electronic_permittivity": 4.2, "refractive_index_at_589_nm": 2.55, "refractive_index_at_589_nm_by_polarisation": {"perpendicular to the bc plane": 1.8, "along b": 2.74, "along c": 2.97}, "birefringence_at_long_wavelengths": 0.41, "birefringence_at_589_nm": 1.171, "abbe_number": null, "onset_of_direct_absorption_at_1_per_μm_eV": 1.58, "onset_above_band_gap_eV": 0.08, "onset_of_direct_absorption_at_10_per_μm_eV": 2.17, "direct_absorption_at_589_nm_per_μm": 1.5, "efficiency_of_an_ideal_solar_cell_0.5_μm_thick_by_direct_absorption_percent": 28.3}, "structure": {"cell": {"a": 13.959, "b": 7.29, "c": 6.325, "beta": 102.54}, "sites": [["Na", "2a", 0, 0, 0], ["Na", "2a", 0.4613, 0, 0.2814], ["Sc", "2a", 0.7232, 0, 0.0658], ["Sc", "4b", 0.2228, 0.2727, 0.6349], ["Cl", "2a", 0.1167, 0, 0.7161], ["Cl", "2a", 0.3219, 0, 0.5188], ["Cl", "2a", 0.5895, 0, 0.713], ["Cl", "2a", 0.8329, 0, 0.4804], ["Cl", "4b", 0.1172, 0.2657, 0.2333], ["Cl", "4b", 0.3457, 0.2566, 0.0003]], "relaxed_in": "r²SCAN", "starting_structure": "a calculated one from the Alexandria database"}, "ground_state": {"method": "r²SCAN", "program": "dft", "energy_above_hull_meV_per_atom": 30, "magnetic_order": "antiferromagnetic"}, "notes_on_the_results": {"notes": ["Every transition is moved up by 0.80 eV, which makes the least direct gap 1.58 eV, as in HSE06. The band gap in HSE06 is 1.51 eV, and without phonons nothing is absorbed between the two.", "The transition across r²SCAN's least direct gap is weak: its Kane energy 2|p|²/m is 0.02 eV, as a mean over polarisations. No transition at that point up to 3.0 eV higher has a mean Kane energy of 1 eV.", "Some polarisation reaches 1 per μm at 1.58 eV, and at 1.99 eV all of them do, a spread of 0.41 eV. The first polarisation lies at 3° from c and the last nearly perpendicular to the bc plane, 78° apart.", "Up to 9 eV, the mean ε₂, smoothed by 0.1 eV, has peaks of 4.2 at 2.3 eV and 3.1 at 3.2 eV.", "Light of 589 nm lies above the direct gap, so the index there is the real part of a complex one, which we haven't tested and which can change fast with the wavelength. The mean index doesn't rise from 656 nm to 486, where it is 2.33 and 1.86, so it has no Abbe number.", "Sunlight (AM1.5G) offers 28.8 mA/cm² above the band gap of 1.51 eV, of which a film 500 nm thick on a mirror, with no reflection at its front, absorbs 25.5 by direct transitions. With only the radiative loss of a perfect absorber with that gap, a film's efficiency would be 28.3%. That is as uncertain as the absorption near the edge.", "The shift exceeds the gap that it corrects, so the strength of the absorption near the edge is uncertain. Where that absorption is strong, the index is uncertain too, even at long wavelengths. In a magnet one shift for all transitions is crude, and those within an ion's own shell, which colour many such crystals, are missing.", "The remaining notes are on the crystal's structure and ground state.", "The crystal's relaxation began in space group C2/m with 13 atoms in the primitive cell, and didn't keep that symmetry.", "Against the structure on which the magnetic orders were first compared, the lowest one's relaxation strains the crystal by up to 1.8% and shifts atoms by up to 0.32 Å.", "Without a U, the gap in r²SCAN of a compound with moments on an open d shell can be several times too narrow."]}, "run_times": {"this_property": ["HSE06 single point with band energies (26 atoms, 15 k-points, bands at 6 k-points, spin-polarised): 58 s on 16 vCPUs (AMD EPYC).", "r²SCAN single point with independent-particle optics, 2 runs (26 atoms, 32 k-points, spin-polarised): 95 s (1 k-point for the optics, 69 empty bands) and 34 min (145 empty bands, k·p interpolation between the k-points) on 16 vCPUs (Intel Xeon).", "Together these used 9.7 vCPU-hours."]}}